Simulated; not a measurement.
{"material": "amorphous SiO₂/largely crystalline HfO₂ with an oxide layer of 75% U and 25% B", "family": "dipole layers between amorphous silica and largely crystalline hafnia", "design": {"dopant": "U", "codopant": "B", "share": 25}, "added_cations_1e14_per_cm2": {"B": 1.81, "U": 5.44}, "method": "Learned potentials made this structure. NEP89 quenched the two films, and PET-MAD relaxed them, and then, with every mass set to 25 u, melted the middle of the stack at 5000 K, held it at 3200 K for 4.5 ps, cooled it to 1400 K in 9 ps and then to 100 K, and relaxed it. r²SCAN at 500 eV (PAW, Γ point, dipole correction) then relaxed it for up to 12 steps, towards 0.12 eV/Å. Atoms tagged 0 stayed where the potentials put them, and those tagged 2 moved as one body. The undoped stacks' and crystalline oxides' values were calculated beforehand in the DFT code, with the same PAW files. A threshold shift is the vacuum step of a blank, which is the same stack with a layer of HfO₂, less this stack's.", "check_against_measurements": "This method missed its check: for six elements, differences between mean shifts were 0.32 V off, where 0.25 was allowed and predicting no change gives 0.44. That supports a large change's direction, and not its size. The other quantities are unchecked. No measured shift was compared for B. No measured shift was compared for U.", "limits": "There is no silicon channel, gate metal or fixed charge, and the layer was put at the interface by hand. The potentials have no explicit long-range electrostatics. PET-MAD's energies favour large dipoles more than r²SCAN's do, so it probably exaggerates differences between layers. The slab's free faces can set its gap. The melt's height is fixed by an assumed volume for each oxide, which the added thickness mostly repeats.", "note": "This is one small glass. Its step scatters from glass to glass by 0.6 to 1.2 V, depending on the layer, so only the mean of many is a prediction. A state's shares are as the DFT code divides it among the atoms, and another division would give other shares.", "zero_of_the_shifts": "The blank only adds HfO₂ to HfO₂, which should shift nothing, yet its vacuum step lies 0.26 ± 0.05 V from that of the stack with no layer, for an unknown cause. So the zero of these shifts is unsure by about that much, and those from the blank were mostly more negative than the measured ones.", "threshold_shift_of_all_cells_V": {"mean": -0.336, "standard_error": 0.064, "cells": 117, "mean_from_the_stack_with_no_layer": -0.076}, "r2SCAN": {"vacuum_step_hafnia_less_silica_eV": -1.887, "slab_gap_eV": 1.665, "highest_filled_state_shares": {"O": 0.92, "Si": 0.0, "Hf": 0.05, "U": 0.03, "B": 0.0}, "lowest_empty_state_shares": {"O": 0.09, "Si": 0.0, "Hf": 0.0, "U": 0.91, "B": 0.0}, "threshold_shift_V": 0.316, "largest_force_left_eV_per_angstrom": 0.119, "dopants": {"B": {"effective_coordination_number": 2.97, "oxygen_bond_angstrom": 1.371, "share_of_its_oxygens_on_Si": 0.0, "share_of_its_oxygens_on_Hf": 0.83}, "U": {"effective_coordination_number": 4.75, "oxygen_bond_angstrom": 2.031, "share_of_its_oxygens_on_Si": 0.11, "share_of_its_oxygens_on_Hf": 0.75}}, "Si_O_Si_bridges": 44, "oxygens_on_one_Si": 8, "O_O_bonds": 0}, "structure_from_the_learned_potentials": {"cell_angstrom": [10.5, 10.5, 30.0], "elements": "O Si Si O O Si Si O O Si O O O O O O Si Si O O O O O Si O O O O O Si O O Si Si Si O O O O O Si O Si O O Si O Si O O O O O O Si Si Si O Si O Si O O O O O Si Si Si O O O O O O O Hf O O Hf Hf O Hf O Hf O O Hf O O O Hf O O Hf O Hf O O Hf O O O O Hf O O O Hf Hf O O O Hf O Hf O Hf O O O Hf O Hf O Hf O O O Hf O O Hf O O Hf O Hf O O O Hf O O O O O O U O O O O O O O U O O U O O U O B U B O O O U O O", "tags": "01110110100100100000110011110000010110001101001101000110001101001101100012212112121121211212222111121122221221122221211121122112121112212211212211111111111111111111111111111", "positions_angstrom": [[3.617, 1.126, 7.383], [10.372, 3.066, 10.925], [7.433, 10.343, 11.551], [7.832, 0.492, 10.118], [2.63, 7.328, 5.556], [7.183, 7.073, 11.735], [2.573, 2.035, 11.264], [6.095, 4.151, 5.793], [7.196, 8.725, 11.598], [1.507, 3.139, 6.179], [9.418, 0.23, 6.01], [1.787, 8.32, 9.874], [2.141, 4.634, 5.94], [0.182, 6.115, 6.002], [6.118, 2.874, 10.19], [10.441, 2.784, 5.847], [6.279, 2.517, 5.983], [1.749, 6.162, 6.332], [7.219, 9.412, 6.862], [8.988, 1.961, 7.933], [7.34, 6.45, 13.224], [3.019, 8.478, 16.916], [2.459, 2.173, 5.282], [8.832, 9.543, 6.963], [4.032, 2.548, 11.72], [4.262, 8.689, 10.988], [0.45, 6.358, 10.876], [3.793, 4.477, 18.968], [9.32, 8.074, 6.566], [2.61, 7.685, 8.652], [4.846, 8.746, 6.323], [6.202, 2.205, 7.582], [6.778, 5.261, 6.784], [9.831, 9.499, 13.088], [9.443, 6.507, 6.938], [10.14, 1.615, 10.196], [6.805, 0.92, 15.305], [1.699, 2.822, 7.774], [9.465, 6.393, 8.57], [7.808, 2.2, 5.532], [1.103, 7.788, 11.236], [5.855, 6.608, 10.9], [3.26, 8.761, 6.099], [6.319, 4.699, 18.908], [5.09, 1.649, 5.267], [9.194, 1.832, 6.308], [2.802, 1.459, 9.765], [3.694, 8.422, 12.532], [9.324, 9.931, 8.461], [8.393, 6.425, 10.896], [3.969, 6.852, 8.965], [2.619, 8.9, 7.577], [6.53, 4.688, 8.283], [1.483, 3.242, 11.131], [5.634, 2.309, 11.652], [3.077, 2.262, 8.41], [6.088, 8.315, 7.229], [6.265, 6.781, 6.739], [9.633, 5.842, 10.075], [9.757, 4.234, 9.983], [3.602, 1.123, 5.752], [2.039, 0.956, 12.307], [8.343, 5.433, 6.439], [1.749, 6.509, 7.94], [8.672, 0.057, 12.618], [10.477, 8.832, 11.754], [5.746, 3.326, 8.66], [9.094, 0.891, 9.184], [5.033, 7.636, 9.979], [5.972, 8.356, 8.862], [3.092, 10.142, 5.249], [4.138, 3.494, 8.51], [0.69, 7.959, 18.58], [0.294, 7.844, 22.727], [0.342, 9.595, 24.682], [9.518, 9.378, 20.708], [1.708, 9.593, 23.207], [6.865, 0.673, 19.047], [6.095, 0.728, 11.886], [6.957, 2.586, 23.226], [8.095, 9.677, 19.304], [5.546, 0.841, 22.737], [0.161, 4.567, 20.645], [8.685, 3.989, 20.077], [9.549, 4.338, 24.318], [4.344, 1.203, 18.55], [8.401, 9.591, 24.747], [7.9, 5.906, 19.413], [4.851, 7.639, 13.311], [8.068, 4.336, 22.939], [0.078, 7.705, 16.016], [6.957, 6.088, 23.225], [3.144, 9.591, 24.742], [8.403, 6.091, 24.747], [1.708, 2.592, 23.204], [5.21, 3.785, 16.255], [5.457, 7.81, 20.534], [6.681, 8.282, 15.272], [4.448, 9.49, 19.898], [6.96, 9.588, 23.221], [1.448, 6.09, 21.103], [9.538, 6.337, 20.481], [5.587, 2.587, 24.698], [5.542, 4.336, 22.739], [1.707, 6.093, 23.207], [2.823, 7.844, 22.923], [6.768, 5.992, 21.118], [8.072, 7.838, 22.934], [9.547, 7.84, 24.317], [5.16, 4.526, 20.627], [1.245, 2.669, 20.93], [5.543, 7.832, 22.739], [8.402, 2.586, 24.751], [9.549, 0.84, 24.316], [5.588, 6.085, 24.698], [2.064, 0.819, 14.276], [0.292, 4.342, 22.726], [5.496, 0.78, 20.414], [2.278, 7.633, 12.334], [6.692, 9.626, 21.105], [0.344, 2.593, 24.683], [5.606, 2.396, 14.798], [2.294, 5.746, 16.825], [4.29, 4.341, 24.32], [5.587, 9.589, 24.688], [0.465, 7.876, 20.582], [6.877, 2.652, 20.993], [2.826, 0.841, 22.921], [4.958, 9.956, 16.574], [4.29, 7.84, 24.32], [4.196, 2.595, 20.672], [9.891, 0.195, 18.615], [0.286, 0.628, 20.508], [2.822, 4.345, 22.923], [0.343, 6.091, 24.684], [9.872, 3.472, 14.287], [0.296, 0.846, 22.725], [4.292, 0.84, 24.318], [1.532, 9.548, 21.114], [4.274, 6.253, 20.873], [8.074, 0.839, 22.931], [4.677, 8.413, 15.169], [3.145, 2.592, 24.734], [3.145, 6.094, 24.739], [7.095, 5.845, 16.274], [8.282, 2.707, 15.175], [3.876, 1.596, 14.717], [9.078, 1.751, 20.584], [4.987, 5.457, 17.247], [6.152, 3.028, 13.005], [0.966, 2.466, 14.626], [4.939, 7.003, 18.349], [1.579, 0.077, 16.409], [8.631, 8.891, 17.368], [4.43, 6.511, 15.664], [0.88, 4.44, 18.806], [8.161, 6.953, 15.114], [2.393, 2.701, 17.285], [9.093, 8.281, 13.931], [0.563, 6.043, 17.234], [9.122, 0.606, 15.894], [1.897, 0.759, 19.163], [2.694, 2.748, 19.068], [0.408, 10.064, 14.118], [8.076, 1.362, 15.469], [3.497, 10.042, 17.848], [8.198, 2.752, 20.506], [9.652, 3.232, 12.364], [3.407, 9.515, 13.776], [9.79, 5.305, 15.104], [10.337, 9.667, 16.821], [9.23, 6.041, 17.764], [7.185, 7.811, 19.317]]}, "structure_after_r2SCAN": {"cell_angstrom": [10.5, 10.5, 30.0], "elements": "O Si Si O O Si Si O O Si O O O O O O Si Si O O O O O Si O O O O O Si O O Si Si Si O O O O O Si O Si O O Si O Si O O O O O O Si Si Si O Si O Si O O O O O Si Si Si O O O O O O O Hf O O Hf Hf O Hf O Hf O O Hf O O O Hf O O Hf O Hf O O Hf O O O O Hf O O O Hf Hf O O O Hf O Hf O Hf O O O Hf O Hf O Hf O O O Hf O O Hf O O Hf O Hf O O O Hf O O O O O O U O O O O O O O U O O U O O U O B U B O O O U O O", "tags": "01110110100100100000110011110000010110001101001101000110001101001101100012212112121121211212222111121122221221122221211121122112121112212211212211111111111111111111111111111", "positions_angstrom": [[3.617, 1.126, 7.383], [10.43, 3.014, 10.86], [7.449, 10.331, 11.541], [7.858, 0.506, 10.134], [2.63, 7.328, 5.556], [7.227, 7.053, 11.702], [2.631, 2.018, 11.248], [6.095, 4.151, 5.793], [7.231, 8.707, 11.588], [1.507, 3.139, 6.179], [9.418, 0.23, 6.01], [1.773, 8.324, 9.868], [2.141, 4.634, 5.94], [0.182, 6.115, 6.002], [6.167, 2.848, 10.156], [10.441, 2.784, 5.847], [6.279, 2.517, 5.983], [1.749, 6.162, 6.332], [7.219, 9.412, 6.862], [8.988, 1.961, 7.933], [7.457, 6.506, 13.233], [3.292, 8.069, 16.704], [2.459, 2.173, 5.282], [8.832, 9.543, 6.963], [4.086, 2.556, 11.691], [4.274, 8.664, 10.972], [0.474, 6.307, 10.843], [4.042, 4.107, 18.818], [9.32, 8.074, 6.566], [2.61, 7.685, 8.652], [4.846, 8.746, 6.323], [6.202, 2.205, 7.582], [6.778, 5.261, 6.784], [9.838, 9.457, 13.053], [9.443, 6.507, 6.938], [10.205, 1.561, 10.155], [6.94, 0.657, 15.154], [1.699, 2.822, 7.774], [9.465, 6.393, 8.57], [7.808, 2.2, 5.532], [1.087, 7.748, 11.2], [5.897, 6.594, 10.876], [3.26, 8.761, 6.099], [6.535, 4.254, 18.685], [5.09, 1.649, 5.267], [9.194, 1.832, 6.308], [2.835, 1.437, 9.757], [3.68, 8.359, 12.482], [9.324, 9.931, 8.461], [8.426, 6.354, 10.901], [3.969, 6.852, 8.965], [2.619, 8.9, 7.577], [6.53, 4.688, 8.283], [1.527, 3.215, 11.118], [5.681, 2.305, 11.601], [3.077, 2.262, 8.41], [6.088, 8.315, 7.229], [6.265, 6.781, 6.739], [9.655, 5.795, 10.043], [9.796, 4.191, 9.95], [3.602, 1.123, 5.752], [2.114, 0.922, 12.285], [8.343, 5.433, 6.439], [1.749, 6.509, 7.94], [8.683, 0.02, 12.625], [10.416, 8.742, 11.733], [5.746, 3.326, 8.66], [9.106, 0.886, 9.165], [5.048, 7.614, 9.962], [5.972, 8.356, 8.862], [3.092, 10.142, 5.249], [4.138, 3.494, 8.51], [1.362, 7.064, 18.497], [0.641, 7.325, 22.474], [0.69, 9.076, 24.429], [9.816, 8.827, 20.356], [2.056, 9.075, 22.954], [7.178, 0.134, 18.752], [6.113, 0.713, 11.903], [7.305, 2.068, 22.973], [8.4, 9.132, 18.927], [5.894, 0.323, 22.484], [0.404, 4.057, 20.413], [8.946, 3.477, 19.735], [9.896, 3.819, 24.065], [4.599, 0.767, 18.461], [8.749, 9.072, 24.494], [8.172, 5.402, 19.061], [4.766, 7.43, 13.211], [8.416, 3.818, 22.686], [0.629, 7.526, 15.927], [7.305, 5.569, 22.972], [3.492, 9.073, 24.489], [8.75, 5.572, 24.494], [2.056, 2.074, 22.952], [5.504, 3.502, 16.113], [5.768, 7.343, 20.293], [6.749, 8.055, 15.254], [4.731, 9.033, 19.68], [7.308, 9.07, 22.968], [1.728, 5.523, 20.883], [9.796, 5.812, 20.237], [5.935, 2.068, 24.445], [5.889, 3.818, 22.486], [2.055, 5.575, 22.954], [3.171, 7.325, 22.67], [7.098, 5.507, 20.839], [8.419, 7.32, 22.681], [9.895, 7.321, 24.064], [5.449, 4.104, 20.443], [1.592, 2.174, 20.69], [5.89, 7.314, 22.486], [8.749, 2.068, 24.498], [9.897, 0.322, 24.063], [5.936, 5.566, 24.445], [2.258, 0.801, 14.25], [0.639, 3.823, 22.473], [5.853, 0.296, 20.176], [2.236, 7.624, 12.321], [7.019, 9.121, 20.832], [0.692, 2.074, 24.43], [5.832, 2.221, 14.618], [2.672, 5.233, 16.515], [4.638, 3.822, 24.066], [5.934, 9.07, 24.435], [0.757, 7.295, 20.396], [7.226, 2.087, 20.72], [3.173, 0.322, 22.668], [4.949, 9.81, 16.332], [4.638, 7.321, 24.066], [4.493, 2.187, 20.487], [10.261, -0.48, 18.248], [0.568, 0.046, 20.239], [3.169, 3.827, 22.67], [0.691, 5.572, 24.431], [9.922, 3.346, 14.193], [0.644, 0.328, 22.472], [4.639, 0.321, 24.065], [1.823, 9.012, 20.844], [4.581, 5.81, 20.737], [8.422, 0.321, 22.678], [4.729, 8.154, 15.062], [3.492, 2.073, 24.481], [3.492, 5.575, 24.486], [7.349, 5.71, 16.554], [8.324, 2.523, 15.048], [4.044, 1.596, 14.468], [9.438, 1.253, 20.227], [5.16, 5.131, 17.122], [6.296, 3.055, 12.894], [1.031, 2.408, 14.631], [5.107, 6.671, 18.244], [1.886, -0.218, 16.165], [8.822, 8.384, 16.917], [4.817, 6.188, 15.505], [1.215, 3.945, 18.589], [8.246, 6.811, 15.166], [2.823, 2.227, 17.129], [9.255, 8.359, 14.146], [0.986, 5.63, 17.052], [9.226, 0.49, 15.869], [2.147, 0.282, 18.902], [2.989, 2.338, 18.939], [0.478, 10.079, 14.016], [8.158, 1.176, 15.368], [3.634, 9.657, 17.738], [8.514, 2.231, 20.184], [9.69, 3.116, 12.299], [3.494, 9.435, 13.736], [9.81, 5.227, 14.931], [10.497, 9.414, 16.228], [9.674, 5.695, 17.587], [7.491, 7.311, 19.034]]}, "run_times": ["melt and quench of 2 cells with the learned potential PET-MAD, 64 runs (173 atoms): 2,401 to 6,276 s each on 4 vCPUs (AMD EPYC, Intel Xeon).", "r²SCAN relaxation, 126 runs (173 atoms): 574 to 7,458 s each on 16 vCPUs (AMD EPYC, Intel Xeon).", "HSE06 single point, 4 runs (173 atoms): 693 to 2,666 s each on 16 vCPUs (AMD EPYC, Intel Xeon)."]}